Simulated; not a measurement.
{"fragment": "N", "formula": "N", "face": "Ru(10-15)", "about": "Part of a network of reactions for the thermal atomic layer deposition of Ru on itself. The slab was cut from the crystal at rev-vdW-DF2's lattice (a = 2.711, c = 4.276 Å), and is 7.2 Å thick, with its lowest 50% of atoms held. It has narrow (0001) terraces, between steps of both close-packed sorts. In rev-vdW-DF2's tests of this slab with Cl, CO and an adatom, a finer k-mesh than the energies' moved an energy of adsorption by up to 0.01 eV (0.6%), a wider cell (where the site was the same) by 0.01 eV (0.6%), and more held layers by 0.13 eV (7.0%), where the percentages are of those energies' mean size.", "method": "Plane-wave PAW DFT. rev-vdW-DF2 made the structures and vibrations, from starts that learned potentials proposed, and r²SCAN+rVV10, optB88-vdW and RPBE are single points on those structures. optB88-vdW is close kin to rev-vdW-DF2, so their agreement shows little, and RPBE has no dispersion, so it binds large fragments too weakly. A star marks what is adsorbed. Each fragment is alone in its cell on a clean face, where a film that grows is crowded and rough. Energies are electronic, with no zero-point energy unless they say so. The slab is Ru80, with its lowest 40 atoms held, in a cell of 1.35 nm² by 22.5 Å, with a dipole correction. Its k-mesh is 2×2 shifted for structures and 3×3 for energies, which are extrapolated from a Gaussian smearing of 0.2 eV. Each energy had a search for lower electronic states. rev-vdW-DF2's also tested for a magnet, and the other methods have spin only where it found one. Free molecules and solids were relaxed in rev-vdW-DF2 too, in cells and meshes of their own, and each method has one cutoff for them and the slab. Atoms count as bonded within 1.22 times the sum of their covalent radii plus 0.1 Å, and hollows of different stacking aren't told apart. Wavenumbers are with the slab held still, so by the reduced mass the stretch of a bond to one of its atoms is too low, by up to about half where that atom is much the lighter.", "search": "The learned potential PET-MAD relaxed 32 starts, which were made by docking it at random sites. Another learned potential relaxed 48 more starts. DFT relaxed 2 of the proposed structures.", "known_errors": ["Against 9 binding energies of H, O and small molecules on Ru, Rh and Ir, derived from measurements, the mean absolute error was 0.33 eV (29% of the mean size) in rev-vdW-DF2, 0.49 (43%) in r²SCAN+rVV10, 0.33 (29%) in optB88-vdW and 0.29 (25%) in RPBE. In rev-vdW-DF2, all of them were too strong. RPBE's error is mostly that of NH₃ and two alkanes, which it binds too weakly or not at all. In rev-vdW-DF2, 7 differences between them of over 0.2 eV (0.61 on average) were 25% off, and 100% had the right sign. So rev-vdW-DF2 missed our pass mark (0.2 eV and 25%, with differences under 50% off and 85% right in sign). Trends between faces are barely tested. No measured case had a halogen, a precursor or a large ligand, or was on Mo or a compound.", "A random 75 early fragments were searched again, about three times as hard and from another seed. In rev-vdW-DF2 that found a state over 0.1 eV lower (3% of a mean formation energy) in 6 of them, by at most 0.8 eV. The larger ones among them had had about 50 to 65 starts on PET-MAD, where later ones have 112."], "formation_energy_eV": {"reaction": "NH3(g) → N* + 1.5 H2(g)", "rev-vdW-DF2": -0.3, "r²SCAN+rVV10": -0.29, "optB88-vdW": -0.32, "RPBE": 0.08, "range": "0.40 eV, 162% of their mean size (0.03 eV without RPBE)", "signs": "differ, but only by RPBE's"}, "in_rev-vdW-DF2": {"bonded": "N to 3 Ru", "bonds_to_the_slab_Å": {"N1–Ru(s)": [1.9, 1.9, 1.93]}, "bader_charge_e": -0.88, "work_function_eV": {"clean": 4.87, "with_it": 4.96}, "d_band_centre_of_the_bonded_atoms_when_clean_eV": -1.39, "largest_move_of_a_slab_atom_Å": 0.18, "wavenumbers_cm-1": "465 494 527", "poses_and_their_eV_above_it_on_the_structures_mesh": [["N to 3 Ru", 0.0], ["N to 2 Ru", 0.3]], "structure_Å": "N1 0.00 0.00 0.58; Ru(s) 1.30 0.14 -0.84; Ru(s) -1.18 1.34 -0.08; Ru(s) -0.87 -1.56 -0.08"}, "run_times": ["a search for a fragment's poses with the learned potential PET-MAD (81 atoms): 33 s on 16 vCPUs (AMD EPYC).", "relaxations with a learned potential, and not DFT (81 atoms): 7 s on one shared H100.", "rev-vdW-DF2 relaxation of a slab, 3 runs (80 to 81 atoms): 45 to 48 s each on 16 vCPUs (AMD EPYC).", "rev-vdW-DF2 single point on a slab, with a search for lower electronic states, 3 runs (80 to 81 atoms): 29 to 407 s each on 16 vCPUs (AMD EPYC).", "r²SCAN+rVV10 single point on a slab, with a search for lower electronic states, 2 runs (80 to 81 atoms): 153 to 156 s each on 16 vCPUs (AMD EPYC).", "optB88-vdW single point on a slab, with a search for lower electronic states, 2 runs (80 to 81 atoms): 54 to 69 s each on 16 vCPUs (AMD EPYC).", "RPBE single point on a slab, with a search for lower electronic states, 2 runs (80 to 81 atoms): 29 to 37 s each on 16 vCPUs (AMD EPYC).", "rev-vdW-DF2 force constants of an adsorbate by finite differences in the DFT code (81 atoms): 121 s on 16 vCPUs (AMD EPYC)."]}